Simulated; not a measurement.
{"formula": "HfSe3", "space_group": "P2_1/m", "property": "point defect", "of": {"defect": "I on Se's site", "site": ["Se", "2e", 0.7372, 0.25, 0.4469]}, "method": {"name": "r²SCAN+rVV10 supercell at one k-point, searched from several starting structures in PBEsol, corrected for its size, and set against HSE06's band edges", "program": "VASP 6.6.1, with our DFT code for the band edges and the permittivity, and pydefect 0.10.1 for the correction", "known_error": "Twenty donors' levels were 0.15 eV from measured ones on average, but the seven deeper than 0.1 eV were 0.4 off and the worst 1.4; formation energies were 0.5 eV off for Schottky and Frenkel pairs, nearly all in halides, and a like calculation of neutral oxygen vacancies was 0.8 eV off."}, "notes": ["I₂ is taken as no richer than at 1000 K and 1 bar, and all else is at 0 K.", "A DX centre isn't ruled out, since the search has missed that deep state of charge −1 in other such donors. Only the nearest neighbours are listed, so longer bonds may be left out.", "The remaining notes are on the crystal's structure and ground state.", "With spin–orbit coupling a gap in r²SCAN+rVV10 is usually too narrow, so it needn't be nearer the real one than the gap without."], "caution": "The crystal's structure or ground state is in some doubt; see the notes after the results.", "structure": {"cell": {"a": 5.404, "b": 3.726, "c": 9.464, "beta": 97.66}, "sites": [["Hf", "2e", 0.214, 0.25, 0.3435], ["Se", "2e", 0.047, 0.25, 0.8259], ["Se", "2e", 0.6117, 0.25, 0.8307], ["Se", "2e", 0.7372, 0.25, 0.4469]], "relaxed_in": "r²SCAN+rVV10", "starting_structure": "a calculated one from the Materials Project"}, "values": {"host_band_gap_eV": 0.94, "stable_charges": [1, 0], "transition_levels": [{"charges": "+1/0", "above_valence_band_eV": 0.9, "below_conduction_band_eV": 0.04, "kind": "shallow donor"}], "formation_energy_with_fermi_level_at_valence_band_top_eV": {"+1": 1.42, "0": 2.33}, "formation_energy_with_fermi_level_in_mid_gap_eV": 1.89, "growth_for_these_energies": {"favours_the_defect": "most", "chemical_potentials_from_elements_at_0_K_eV": {"I": -1.06, "Se": -0.06}, "in_equilibrium_with": ["I₂ gas at 1000 K and 1 bar", "solid HfSe₂ from the Materials Project"]}}, "ground_state": {"method": "r²SCAN+rVV10", "program": "our DFT code", "energy_above_hull_meV_per_atom": 0, "magnetic_order": "none"}, "notes_on_the_results": {"notes": ["Charges from +1 to −1 were calculated, in a supercell of 48 atoms whose images lie 10.3 Å apart. There, at one mean-value k-point, away from Γ, VASP relaxed ten defect structures with PBEsol, and then, with r²SCAN+rVV10, the best at each charge that the defect held. A relaxation stops, often at its first step in the second functional, once it is predicted to gain under 4 meV more in the first or 8 meV in the second, and that gain is counted. One that runs out of steps may have up to 50 meV left. The size correction (after Kumagai and Oba) uses a static permittivity of 6.7 to 16.5 by axis. Of three sites it is on the one that is lowest at a charge of +1, by 0.06 and 0.10 eV in PBEsol. Its other charges were started only there, and on another site its levels may differ.", "Aligned by the mean electrostatic potential, HSE06's valence-band top lies 0.20 eV below r²SCAN+rVV10's, and its conduction-band bottom 0.22 eV above r²SCAN+rVV10's, whose gap is 0.52 eV with the supercell's settings. These values leave out spin–orbit coupling, which narrows the ground state's gap by 0.11 eV. Unless it is said below, a deep level stays put while those edges move, so its depth changes by that edge's shift.", "The level (+1/0) is shallow: no deeper state of its electron was found by a search that began in PBEsol, and a hydrogen-like model with a calculated band mass of 0.42 free-electron masses binds it by roughly 0.041 eV.", "At a charge of +1, it has 4 Hf at 2.90 to 2.99 Å and 8 Se at 3.44 to 3.53 Å, where Se had 4 Hf at 2.71 to 2.88 Å and 8 Se at 3.43 to 3.55 Å.", "The remaining notes are on the crystal's structure and ground state.", "At its size, the gap in r²SCAN+rVV10 is typically 20 to 40% too narrow, by our tests, and can be under half the real one."]}, "run_times": {"this_property": ["Our DFT code, r²SCAN single point, 2 runs (8 atoms): 7 s (48 k-points) and 14 s (210 k-points) on 4 vCPUs (AMD EPYC).", "Our DFT code, r²SCAN single point with band energies (8 atoms, 126 k-points, bands at 191 k-points): 7 s on 16 vCPUs (AMD EPYC).", "Our DFT code, r²SCAN single point with band energies, 3 runs (8 atoms): from 10 s (126 k-points, bands at 19 k-points) to 12 s (126 k-points, bands at 24 k-points) on 4 vCPUs (AMD EPYC), summing to 33 s.", "Our DFT code, HSE06 single point with band energies (8 atoms, 80 k-points, bands at 4 k-points): 2.0 min on 16 vCPUs (Intel Xeon).", "Our DFT code, r²SCAN DFPT Γ-point phonons, permittivity and Born charges with their ground state (8 atoms, 126 k-points, 840-point k-mesh for the density and further k-points of its own for the field's response): 11 min on 16 vCPUs (AMD EPYC).", "pydefect, finite-size charge corrections, 9 runs: 2 to 3 s each on 4 vCPUs, summing to 19 s.", "Its runs, timed or not, include those on the perfect crystal, and any on an element, but not those behind its hull of competing phases."]}}